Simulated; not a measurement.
{"formula": "Li2ReO3", "space_group": "R-3c", "property": "refractive index and optical absorption", "method": {"name": "r²SCAN by independent particles, moved to HSE06's gap, without excitons, local fields, phonons or spin–orbit coupling", "program": "dft", "known_error": "We have no test on magnets, and in our tests on 54 other crystals with direct gaps over 1.2 eV, it missed the refractive index measured below the gap by 3% on average."}, "notes": ["In a magnet one shift for all transitions is crude, and those within an ion's own shell, which colour many such crystals, are missing. If p, d or f levels of Re form a band edge, spin–orbit coupling mixes them, which can brighten a weak or forbidden transition, though not one that parity forbids.", "Spin–orbit coupling, which is left out, may change the gap and this spectrum.", "The onsets share the error of HSE06's gap. In our one test on a magnet of a 4d or 5d metal HSE06's gap was about 2 eV wider than the measured one, and in 44 magnetic insulators of 3d metals it missed by 0.7 eV on average.", "Coordinates of k are in the reciprocal axes of the conventional cell.", "The remaining notes are on the crystal's structure and ground state.", "A measured crystal that otherwise matches it is reported with a distortion to a lower symmetry, which the calculated one lacks.", "A real form can lie above another if it is made at high pressure or temperature. DFT can also misrank two forms, as r²SCAN puts rutile above anatase, and hcp Co above bcc.", "With spin–orbit coupling a gap in r²SCAN is usually too narrow, so it needn't be nearer the real one than the gap without.", "The magnetic orders were compared without spin–orbit coupling, which is strong on Re, and can change which is lowest.", "r²SCAN can choose the wrong magnetic order, or give one to a crystal that really has none."], "caution": "Some of these results are doubtful; see the notes after them.", "structure": {"cell": {"a": 4.959, "c": 14.816}, "sites": [["Li", "12c", 0, 0, 0.1756], ["Re", "6b", 0, 0, 0], ["O", "18e", 0.3515, 0, 0.25]], "relaxed_in": "r²SCAN", "starting_structure": "a measured one from the Crystallography Open Database"}, "values": {"refractive_index_at_long_wavelengths": 2.53, "electronic_permittivity": 6.38, "refractive_index_at_589_nm": 2.83, "refractive_index_at_589_nm_by_polarisation": {"across c": 2.71, "along c": 3.05}, "birefringence_at_long_wavelengths": 0.252, "birefringence_at_589_nm": 0.34, "abbe_number": null, "onset_of_direct_absorption_at_1_per_μm_eV": 2.8, "onset_above_band_gap_eV": 0.26, "onset_of_direct_absorption_at_10_per_μm_eV": 2.86, "direct_absorption_at_589_nm_per_μm": 0, "efficiency_of_an_ideal_solar_cell_0.5_μm_thick_by_direct_absorption_percent": 6.4}, "ground_state": {"method": "r²SCAN", "program": "dft", "energy_above_hull_meV_per_atom": 123, "magnetic_order": "antiferromagnetic"}, "notes_on_the_results": {"notes": ["Every transition is moved up by 1.23 eV, which makes the least direct gap 2.78 eV, as in HSE06. The band gap in HSE06 is 2.54 eV, and without phonons nothing is absorbed between the two.", "The transition across r²SCAN's least direct gap, at the zone-boundary point k = (0.5, 0, 0.5), is weak: its Kane energy 2|p|²/m is 0.24 eV, as a mean over polarisations (0.35 across c and 0.03 along c). No transition at that point up to 3.0 eV higher has a mean Kane energy of 1 eV. But absorption is strong just above that gap, so the transition across the least direct gap doesn't describe the edge.", "The polarisations' onsets lie close together: their spread, from where one reaches 1 per μm to where all do, is 0.02 eV.", "Up to 10 eV, the mean ε₂, smoothed by 0.1 eV, has peaks of 15 at 3.4 eV and 7.2 at 6.6 eV.", "The mean index rises by 0.4022 from 656 to 486 nm, for an Abbe number of 4.5, which doesn't count, since with phonons the crystal would absorb some of that light across its indirect gap.", "Sunlight (AM1.5G) offers 5.7 mA/cm² above the band gap of 2.54 eV, of which a film 500 nm thick on a mirror, with no reflection at its front, absorbs 3.1 by direct transitions. With only the radiative loss of a perfect absorber with that gap, a film's efficiency would be 6.4%.", "The remaining notes are on the crystal's structure and ground state.", "The crystal's relaxation began in space group R3c with 12 atoms in the primitive cell, and ended within 0.03 Å of the higher symmetry of space group R-3c.", "Another structure of this formula, one built by analogy with a form of Li₂MnO₃, in space group C2/m, lies 96 meV per atom below the crystal.", "Without a U, the gap in r²SCAN of a compound with moments on an open d shell can be several times too narrow."]}, "run_times": {"this_property": ["HSE06 single point with band energies (12 atoms, 108 k-points, bands at 6 k-points, spin-polarised): 35 s on 16 vCPUs (AMD EPYC).", "r²SCAN single point with independent-particle optics (12 atoms, 432 k-points, 77 bands, k·p interpolation between the k-points, spin-polarised): 26 s on 16 vCPUs (AMD EPYC).", "r²SCAN single point with independent-particle optics (12 atoms, 432 k-points, 1 k-point for the optics, 26 empty bands, spin-polarised): 13 s on 16 vCPUs (AMD EPYC).", "Together these used 20 vCPU-minutes."]}}